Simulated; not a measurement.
{"molecule": "IrBr(CO)3", "what": "The cross section and rate for the ionisation of bromotricarbonyliridium by electrons, with its polarisability, in the gas", "formula": "C3BrIrO3", "ligands": {"CO": "carbonyl"}, "about": "Each species is calculated as one molecule in vacuum, in its lowest form found. Molecules are chosen to fill series, and some have never been made.", "series": ["The ions of MBr(CO)3, in the gas", "The ions of Ir(CO)3X, in the gas", "The ions of IrBr(CO)ₙ, in the gas"], "method": {"structure": "The lowest form found of the neutral, a singlet, from starts that the learned potential OrbMol-v2 proposed. It was relaxed in ωB97X-D3(BJ), in PySCF.", "cross_section": "The binary-encounter-Bethe (BEB) model of Kim and Rudd (Phys. Rev. A 50, 3954), a formula with no fitted constant, on the binding and kinetic energies of Hartree–Fock orbitals from PySCF 2.15.1. Those are in def2-TZVP. The level with the largest share (98%) of the orbital that ωB97X-D3(BJ)'s ion lacks is moved to ωB97M-V's vertical ionisation energy, as is any that lies above that, and the others keep Hartree–Fock's energies, which are often too deep. The rates depend strongly on those levels, so they're rougher than the peak. It's the total over all the ions that a collision gives, but leaves out excitation followed by autoionisation. Orbitals of like energies are listed together. Atoms beyond Ne have that basis uncontracted, and SBKJC core potentials, after Huo and Kim (Chem. Phys. Lett. 319, 576). Ionisation from those cores is left out.", "on_G₀W₀'s_levels": "The same sum, on ωB97X-D3(BJ)'s orbitals in that basis, with their binding energies from PySCF's G₀W₀ (density-fitted, by analytic continuation), and with no level moved. Each estimates a band of the photoelectron spectrum, without spin–orbit coupling, though beyond about 20 eV a real band often breaks up into satellites. Levels that DFT puts deeper than 40 eV only keep DFT's energies, and are marked so. A level's make-up is Löwdin's, in the free atoms' orbitals.", "dipole_and_polarisability": "ωB97M-V without its VV10 term, in PySCF, with all electrons in x2c-TZVPPall and diffuse functions. The polarisability is the electronic part alone, from the dipole in small static fields."}, "checks_against_measurements": ["On 1 measured peak cross section of a transition metal's compound, BEB on Hartree–Fock's levels is off by 0.30 Å² (2.0%), but that is too few to judge. BEB on G₀W₀'s levels is off by 9.7%.", "The rates, and the cross sections away from the peak, aren't checked.", "On 23 measured first photoelectron bands of transition metals' compounds (mostly closed shells), G₀W₀ is off by a mean of 0.25 eV (2.6%) and at most 0.7 eV, which passes the limit of 5% that was set beforehand. Their deeper levels aren't checked.", "On 16 measured polarisabilities (of hydrides, halides, three metallocenes and OsO4), ωB97M-V is off by a mean of 0.31 Å³ (3.6%), which passes the limit of 6% that was set beforehand, as do its trends. It had no case like this one, so this counts as unchecked."], "vertical_ionisation_energy_eV": {"ωB97M-V": 8.99, "PBE0-D3(BJ)": 9.07, "r²SCAN-D4": 9.01, "B2GP-PLYP-D3(BJ)": 9.26, "CCSD(T)": 9.16}, "Hartree–Fock_orbitals_[binding_eV,kinetic_eV,electrons]": [[9.9, 30.1, 2], [10.2, 25.0, 2], [10.6, 48.2, 2, "moved to the ionisation energy"], [11.9, 55.3, 2], [12.0, 24.7, 2], [12.3, 42.9, 2], [13.3, 50.9, 2], [17.7, 52.7, 2], [18.5, 52.8, 8], [18.9, 50.7, 4], [19.4, 53.6, 2], [20.8, 56.3, 2], [22.9, 69.3, 4], [23.8, 57.9, 2], [27.0, 14.1, 2], [42.2, 78.1, 6], [67.5, 59.8, 6], [114.9, 45.6, 2], [310.9, 436.1, 6], [563.2, 794.4, 6]], "BEB_cross_section_Å²": {"10 eV": 0.143, "12 eV": 0.97, "15 eV": 2.88, "20 eV": 5.79, "30 eV": 10.8, "50 eV": 15.3, "70 eV": 16.5, "100 eV": 16.5, "200 eV": 13.6, "500 eV": 8.26, "1000 eV": 5.08}, "its_peak": {"eV": 82, "Å²": 16.7}, "BEB_rate_coefficient_for_Maxwellian_electrons_m³_per_s": {"kT = 2 eV": {"value": 5.1e-16, "with_the_methods'_highest_and_lowest_ionisation_energies": [4.8e-16, 5.1e-16]}, "kT = 3 eV": {"value": 3.8e-15, "with_the_methods'_highest_and_lowest_ionisation_energies": [3.6e-15, 3.8e-15]}, "kT = 5 eV": {"value": 2.3e-14, "with_the_methods'_highest_and_lowest_ionisation_energies": [2.2e-14, 2.3e-14]}, "kT = 10 eV": {"value": 1.1e-13, "with_the_methods'_highest_and_lowest_ionisation_energies": [1.1e-13, 1.1e-13]}}, "on_G₀W₀'s_levels": {"G₀W₀_levels_[binding_eV,kinetic_eV,electrons,make-up]": [[9.0, 48.6, 2, "78% Ir 5d"], [9.2, 34.1, 2, "62% Br 4p, 26% Ir 5d"], [9.6, 26.3, 2, "85% Br 4p"], [10.3, 55.7, 2, "82% Ir 5d"], [10.9, 40.0, 2, "56% Ir 5d, 35% Br 4p"], [11.3, 25.8, 2, "75% Br 4p"], [11.8, 51.6, 2, "60% Ir 5d, 24% O 2p"], [15.6, 53.1, 2, "34% C 2s, 28% O 2p"], [16.5, 52.9, 4, "60% O 2p, 32% C 2p"], [17.1, 55.1, 8, "59% O 2p, 26% C 2p"], [17.4, 49.2, 2, "53% O 2p, 35% C 2p"], [18.2, 62.5, 2, "52% O 2p"], [19.7, 63.9, 2, "34% O 2p, 28% C 2s"], [20.0, 71.5, 2, "55% O 2p, 21% O 2s"], [20.6, 53.4, 2, "31% C 2s"], [23.1, 14.3, 2, "90% Br 4s"], [35.3, 78.7, 2, "57% O 2s"], [36.2, 79.6, 4, "57% O 2s"], [59.7, 60.8, 2, "100% Ir 5p", "DFT's"], [61.0, 60.2, 4, "98% Ir 5p", "DFT's"], [103.7, 46.7, 2, "95% Ir 5s", "DFT's"], [284.2, 435.3, 6, "99% C 1s", "DFT's"], [526.3, 793.7, 6, "100% O 1s", "DFT's"]], "BEB_cross_section_Å²": {"10 eV": 0.321, "12 eV": 1.57, "15 eV": 3.86, "20 eV": 7.51, "30 eV": 13.4, "50 eV": 18.2, "70 eV": 19.3, "100 eV": 19.1, "200 eV": 15.5, "500 eV": 9.34, "1000 eV": 5.72}, "its_peak": {"eV": 78, "Å²": 19.4}, "BEB_rate_coefficient_for_Maxwellian_electrons_m³_per_s": {"kT = 2 eV": 7.4e-16, "kT = 3 eV": 5.2e-15, "kT = 5 eV": 2.9e-14, "kT = 10 eV": 1.4e-13}, "agreement": "Its first level, at 9.03 eV, is 2% below ωB97M-V's vertical ionisation energy without its spin–orbit shift. Its peak is 16% above that on Hartree–Fock's levels, and its rate at kT = 3 eV is 38% above theirs."}, "in_ωB97M-V": {"dipole_moment_D": 2.59, "mean_polarisability_Å³": 15.7}, "atoms_in_ωB97X-D3(BJ)_Å": "Ir 0.000 0.000 0.000; Br -1.384 -0.284 -2.006; C 1.054 0.217 1.525; O 1.697 0.348 2.456; C 1.453 -0.835 -0.990; O 2.278 -1.322 -1.582; C -1.554 0.806 0.850; O -2.467 1.269 1.321", "run_times": ["ωB97X-D3(BJ) relaxations of a neutral species, with its vibrations, and its single points in four functionals and with spin–orbit coupling, and its ions at that structure, its Hartree–Fock orbitals and its dipole in small fields, in PySCF (8 atoms): 3,263 s on 8 vCPUs (Intel Xeon).", "ωB97X-D3(BJ) single points of a neutral and its cation, with the neutral's Hartree–Fock orbitals and G0W0 levels, in PySCF (8 atoms): 235 s on 8 vCPUs (Intel Xeon)."]}